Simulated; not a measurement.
{"series": "A film of wurtzite Al₀.₆₇Sc₀.₃₃N (0001), 8 cation planes thick, at the polar bulk's lattice, between Ti-ended TiN(111) electrodes", "what_changes": "the foreign atoms at the top face", "about": "These values are gathered from the members' own records, and the series may have further members that aren't given here. A pair of members is compared in the methods that have both. The methods disagree on it if two put it in opposite orders, each by more than any stated margin, and it's otherwise too close to tell if one is within that margin. Signs are counted likewise. A percentage is null where the mean size is within the margin. Agreement between methods doesn't show that they're right.", "quantities": [{"quantity": "the electron barrier at the top electrode, with the polarisation pointing towards it, with HSE06's band edges, in eV", "methods_and_checks": ["Each is a shorted, periodic stack at 0 K, relaxed in r²SCAN+rVV10 in VASP from one domain, with interfaces that the learned potential PET-MAD proposed. The other methods are single points on that structure. The electrodes are strained onto the film, by amounts and in cells that can differ between members. An alloy is one ordered arrangement. A stack with an electrode of pure Fe, Co or Ni has collinear spin, and any other has no spin, even if it's magnetic. A barrier is the distance from the Fermi level to the film's band edge, extrapolated to its outermost cations along the straight line of the electrostatic potential at its middle's atoms, whose slope is the field. In a polar (001) fluorite that line is fitted with a tail from each face, which falls to 31% a plane, so its field is the one that the middle would have without the faces' distortions. The values with HSE06's edges are r²SCAN+rVV10's, moved by HSE06's shift of the edge in the film's bulk, so for one bulk their changes are r²SCAN+rVV10's own. These ideal interfaces miss our marks against measured ones, which are rough, oxidised and full of defects. Our 52 barriers with HSE06's edges are a mean of 0.6 eV (28%) off, counting three that we couldn't calculate as wholly wrong, and their changes between electrodes 0.47 eV (94%), with 71% of signs right. In GaN the Fermi level always came out too near the valence band, by up to 1.2 eV. In our own tests, HSE06 in the whole stack differed from its edges alone by a mean of 0.15 eV, and by up to 0.7 (25%). An electrode twice as thick moved two stacks' barriers by up to 0.07 eV (3%), and Quantum ESPRESSO matched VASP's PBEsol barriers to a mean of 0.01 eV (under 1%). Faces of nearly the same energy can have very different barriers, and the search can miss a lower one. Between HfO₂, Hf₀.₅Zr₀.₅O₂ and ZrO₂ on one electrode, beyond the usual shift between those films, 30% of the barriers differed by over 0.25 eV (14% of their mean), and the worst by 2.5 eV, which can reverse the change on switching. So such a difference may come from the face that was found, and not from the film or electrode."], "members": [{"member": "1 N removed and 1 O added for each outermost cation", "note": "It has doubts on carriers that may spill into the film in r²SCAN+rVV10."}, {"member": "1/3 F added for each outermost cation", "note": "The film is reconstructed at the face that the polarisation points away from, which can move a barrier by several tenths of an eV. It has doubts on carriers that may spill into the film in r²SCAN+rVV10. ", "HSE06's edges on r²SCAN+rVV10's line-up": 1.62}, {"member": "1/3 H added for each outermost cation", "HSE06's edges on r²SCAN+rVV10's line-up": 1.8}, {"member": "1/3 N removed and 1/3 O added for each outermost cation", "note": "It has doubts on a band edge that may pin a lower method.", "HSE06's edges on r²SCAN+rVV10's line-up": 1.13}, {"member": "1/3 O added for each outermost cation", "note": "The film is reconstructed at the face that the polarisation points away from, which can move a barrier by several tenths of an eV. It has doubts on spin. ", "HSE06's edges on r²SCAN+rVV10's line-up": 1.92}, {"member": "no change", "HSE06's edges on r²SCAN+rVV10's line-up": 2.12}]}, {"quantity": "the electron barrier at the top electrode, with the polarisation pointing towards it, in eV", "methods_and_checks": ["Each is a shorted, periodic stack at 0 K, relaxed in r²SCAN+rVV10 in VASP from one domain, with interfaces that the learned potential PET-MAD proposed. The other methods are single points on that structure. The electrodes are strained onto the film, by amounts and in cells that can differ between members. An alloy is one ordered arrangement. A stack with an electrode of pure Fe, Co or Ni has collinear spin, and any other has no spin, even if it's magnetic. A barrier is the distance from the Fermi level to the film's band edge, extrapolated to its outermost cations along the straight line of the electrostatic potential at its middle's atoms, whose slope is the field. In a polar (001) fluorite that line is fitted with a tail from each face, which falls to 31% a plane, so its field is the one that the middle would have without the faces' distortions. These ideal interfaces miss our marks against measured ones, which are rough, oxidised and full of defects. Our 52 barriers with HSE06's edges are a mean of 0.6 eV (28%) off, counting three that we couldn't calculate as wholly wrong, and their changes between electrodes 0.47 eV (94%), with 71% of signs right. In GaN the Fermi level always came out too near the valence band, by up to 1.2 eV. In our own tests, HSE06 in the whole stack differed from its edges alone by a mean of 0.15 eV, and by up to 0.7 (25%). An electrode twice as thick moved two stacks' barriers by up to 0.07 eV (3%), and Quantum ESPRESSO matched VASP's PBEsol barriers to a mean of 0.01 eV (under 1%). Faces of nearly the same energy can have very different barriers, and the search can miss a lower one. Between HfO₂, Hf₀.₅Zr₀.₅O₂ and ZrO₂ on one electrode, beyond the usual shift between those films, 30% of the barriers differed by over 0.25 eV (14% of their mean), and the worst by 2.5 eV, which can reverse the change on switching. So such a difference may come from the face that was found, and not from the film or electrode."], "members": [{"member": "1 N removed and 1 O added for each outermost cation", "note": "It has doubts on carriers that may spill into the film in r²SCAN+rVV10.", "r²SCAN+rVV10": 0.05, "PBEsol": -0.06, "LDA": -0.09, "RPBE": 0.02, "TASK": 0.22}, {"member": "1/3 F added for each outermost cation", "note": "The film is reconstructed at the face that the polarisation points away from, which can move a barrier by several tenths of an eV. It has doubts on carriers that may spill into the film in r²SCAN+rVV10. ", "r²SCAN+rVV10": 1.28, "PBEsol": 1.01, "LDA": 0.96, "RPBE": 1.13, "TASK": 1.6}, {"member": "1/3 H added for each outermost cation", "r²SCAN+rVV10": 1.46, "PBEsol": 1.24, "LDA": 1.2, "RPBE": 1.34, "TASK": 1.77}, {"member": "1/3 N removed and 1/3 O added for each outermost cation", "note": "It has doubts on a band edge that may pin a lower method.", "r²SCAN+rVV10": 0.79, "PBEsol": 0.64, "LDA": 0.61, "RPBE": 0.73, "TASK": 1.01}, {"member": "1/3 O added for each outermost cation", "note": "The film is reconstructed at the face that the polarisation points away from, which can move a barrier by several tenths of an eV. It has doubts on spin. ", "r²SCAN+rVV10": 1.58, "PBEsol": 1.3, "LDA": 1.24, "RPBE": 1.41, "TASK": 1.92}, {"member": "no change", "r²SCAN+rVV10": 1.78, "PBEsol": 1.51, "LDA": 1.45, "RPBE": 1.62, "TASK": 2.12}], "agreement": {"margin": 0.05, "all methods": {"on_each_member's_sign": {"agree": 5}, "on_each_pair's_order": {"agree": 14, "disagree": 0}}, "PBEsol against r²SCAN+rVV10": {"on_each_member's_sign": {"agree": 5, "disagree": 0}, "on_each_pair's_order": {"agree": 15, "disagree": 0}, "mean_difference": -0.217, "mean_absolute_difference_as_percent_of_the_mean_size": 18.7, "mean_absolute_difference_in_changes_between_members_as_percent_of_their_mean_size": 11.3}, "LDA against r²SCAN+rVV10": {"on_each_member's_sign": {"agree": 5, "disagree": 0}, "on_each_pair's_order": {"agree": 14, "disagree": 0}, "mean_difference": -0.262, "mean_absolute_difference_as_percent_of_the_mean_size": 22.6, "mean_absolute_difference_in_changes_between_members_as_percent_of_their_mean_size": 13.5}, "RPBE against r²SCAN+rVV10": {"on_each_member's_sign": {"agree": 5, "disagree": 0}, "on_each_pair's_order": {"agree": 15, "disagree": 0}, "mean_difference": -0.115, "mean_absolute_difference_as_percent_of_the_mean_size": 9.9, "mean_absolute_difference_in_changes_between_members_as_percent_of_their_mean_size": 9.2}, "TASK against r²SCAN+rVV10": {"on_each_member's_sign": {"agree": 5, "disagree": 0}, "on_each_pair's_order": {"agree": 15, "disagree": 0}, "mean_difference": 0.283, "mean_absolute_difference_as_percent_of_the_mean_size": 24.5, "mean_absolute_difference_in_changes_between_members_as_percent_of_their_mean_size": 10.9}}}, {"quantity": "the electron barrier at the top electrode, with the polarisation pointing away from it, with HSE06's band edges, in eV", "methods_and_checks": ["Each is a shorted, periodic stack at 0 K, relaxed in r²SCAN+rVV10 in VASP from one domain, with interfaces that the learned potential PET-MAD proposed. The other methods are single points on that structure. The electrodes are strained onto the film, by amounts and in cells that can differ between members. An alloy is one ordered arrangement. A stack with an electrode of pure Fe, Co or Ni has collinear spin, and any other has no spin, even if it's magnetic. A barrier is the distance from the Fermi level to the film's band edge, extrapolated to its outermost cations along the straight line of the electrostatic potential at its middle's atoms, whose slope is the field. In a polar (001) fluorite that line is fitted with a tail from each face, which falls to 31% a plane, so its field is the one that the middle would have without the faces' distortions. The values with HSE06's edges are r²SCAN+rVV10's, moved by HSE06's shift of the edge in the film's bulk, so for one bulk their changes are r²SCAN+rVV10's own. These ideal interfaces miss our marks against measured ones, which are rough, oxidised and full of defects. Our 52 barriers with HSE06's edges are a mean of 0.6 eV (28%) off, counting three that we couldn't calculate as wholly wrong, and their changes between electrodes 0.47 eV (94%), with 71% of signs right. In GaN the Fermi level always came out too near the valence band, by up to 1.2 eV. In our own tests, HSE06 in the whole stack differed from its edges alone by a mean of 0.15 eV, and by up to 0.7 (25%). An electrode twice as thick moved two stacks' barriers by up to 0.07 eV (3%), and Quantum ESPRESSO matched VASP's PBEsol barriers to a mean of 0.01 eV (under 1%). Faces of nearly the same energy can have very different barriers, and the search can miss a lower one. Between HfO₂, Hf₀.₅Zr₀.₅O₂ and ZrO₂ on one electrode, beyond the usual shift between those films, 30% of the barriers differed by over 0.25 eV (14% of their mean), and the worst by 2.5 eV, which can reverse the change on switching. So such a difference may come from the face that was found, and not from the film or electrode."], "members": [{"member": "1 N removed and 1 O added for each outermost cation", "note": "It has doubts on carriers that may spill into the film in r²SCAN+rVV10.", "HSE06's edges on r²SCAN+rVV10's line-up": 1.42}, {"member": "1/3 F added for each outermost cation", "note": "The film is reconstructed at the face that the polarisation points away from, which can move a barrier by several tenths of an eV. It has doubts on carriers that may spill into the film in r²SCAN+rVV10. ", "HSE06's edges on r²SCAN+rVV10's line-up": 0.64}, {"member": "1/3 H added for each outermost cation", "HSE06's edges on r²SCAN+rVV10's line-up": 1.1}, {"member": "1/3 N removed and 1/3 O added for each outermost cation", "note": "It has doubts on a band edge that may pin a lower method.", "HSE06's edges on r²SCAN+rVV10's line-up": 0.75}, {"member": "1/3 O added for each outermost cation", "note": "The film is reconstructed at the face that the polarisation points away from, which can move a barrier by several tenths of an eV. It has doubts on spin. ", "HSE06's edges on r²SCAN+rVV10's line-up": 0.12}, {"member": "no change", "HSE06's edges on r²SCAN+rVV10's line-up": 1.08}]}, {"quantity": "the electron barrier at the top electrode, with the polarisation pointing away from it, in eV", "methods_and_checks": ["Each is a shorted, periodic stack at 0 K, relaxed in r²SCAN+rVV10 in VASP from one domain, with interfaces that the learned potential PET-MAD proposed. The other methods are single points on that structure. The electrodes are strained onto the film, by amounts and in cells that can differ between members. An alloy is one ordered arrangement. A stack with an electrode of pure Fe, Co or Ni has collinear spin, and any other has no spin, even if it's magnetic. A barrier is the distance from the Fermi level to the film's band edge, extrapolated to its outermost cations along the straight line of the electrostatic potential at its middle's atoms, whose slope is the field. In a polar (001) fluorite that line is fitted with a tail from each face, which falls to 31% a plane, so its field is the one that the middle would have without the faces' distortions. These ideal interfaces miss our marks against measured ones, which are rough, oxidised and full of defects. Our 52 barriers with HSE06's edges are a mean of 0.6 eV (28%) off, counting three that we couldn't calculate as wholly wrong, and their changes between electrodes 0.47 eV (94%), with 71% of signs right. In GaN the Fermi level always came out too near the valence band, by up to 1.2 eV. In our own tests, HSE06 in the whole stack differed from its edges alone by a mean of 0.15 eV, and by up to 0.7 (25%). An electrode twice as thick moved two stacks' barriers by up to 0.07 eV (3%), and Quantum ESPRESSO matched VASP's PBEsol barriers to a mean of 0.01 eV (under 1%). Faces of nearly the same energy can have very different barriers, and the search can miss a lower one. Between HfO₂, Hf₀.₅Zr₀.₅O₂ and ZrO₂ on one electrode, beyond the usual shift between those films, 30% of the barriers differed by over 0.25 eV (14% of their mean), and the worst by 2.5 eV, which can reverse the change on switching. So such a difference may come from the face that was found, and not from the film or electrode."], "members": [{"member": "1 N removed and 1 O added for each outermost cation", "note": "It has doubts on carriers that may spill into the film in r²SCAN+rVV10.", "r²SCAN+rVV10": 1.08, "PBEsol": 0.83, "LDA": 0.8, "RPBE": 0.95, "TASK": 1.4}, {"member": "1/3 F added for each outermost cation", "note": "The film is reconstructed at the face that the polarisation points away from, which can move a barrier by several tenths of an eV. It has doubts on carriers that may spill into the film in r²SCAN+rVV10. ", "r²SCAN+rVV10": 0.3, "PBEsol": 0.09, "LDA": 0.07, "RPBE": 0.2, "TASK": 0.6}, {"member": "1/3 H added for each outermost cation", "r²SCAN+rVV10": 0.76, "PBEsol": 0.59, "LDA": 0.56, "RPBE": 0.67, "TASK": 1.02}, {"member": "1/3 N removed and 1/3 O added for each outermost cation", "note": "It has doubts on a band edge that may pin a lower method.", "r²SCAN+rVV10": 0.42, "PBEsol": 0.26, "LDA": 0.23, "TASK": 0.65}, {"member": "1/3 O added for each outermost cation", "note": "The film is reconstructed at the face that the polarisation points away from, which can move a barrier by several tenths of an eV. It has doubts on spin. ", "r²SCAN+rVV10": -0.22, "PBEsol": -0.3, "LDA": -0.33, "RPBE": -0.24, "TASK": -0.09}, {"member": "no change", "r²SCAN+rVV10": 0.74, "PBEsol": 0.56, "LDA": 0.54, "RPBE": 0.64, "TASK": 0.99}]}, {"quantity": "the upward polarisation in the film's middle, as a share of the bulk's at the same strain, after relaxing from the upward state", "methods_and_checks": ["Each is a shorted, periodic stack at 0 K, relaxed in r²SCAN+rVV10 in VASP from one domain, with interfaces that the learned potential PET-MAD proposed. The other methods are single points on that structure. The electrodes are strained onto the film, by amounts and in cells that can differ between members. An alloy is one ordered arrangement. A stack with an electrode of pure Fe, Co or Ni has collinear spin, and any other has no spin, even if it's magnetic. The barriers' changes on switching also miss our mark. Eight are a mean of 0.7 eV (130%) from measured ones, which is worse than guessing no change. SrRuO₃'s screening length on BaTiO₃ is 2.1 and 3.4 times two measured ones. An electrode twice as thick moved two stacks' changes by 0.05 eV (14 and 10%). Faces of nearly the same energy can have very different barriers, and the search can miss a lower one. Between HfO₂, Hf₀.₅Zr₀.₅O₂ and ZrO₂ on one electrode, beyond the usual shift between those films, 30% of the barriers differed by over 0.25 eV (14% of their mean), and the worst by 2.5 eV, which can reverse the change on switching. So such a difference may come from the face that was found, and not from the film or electrode."], "members": [{"member": "1 N removed and 1 O added for each outermost cation", "note": "It has doubts on carriers that may spill into the film in r²SCAN+rVV10.", "r²SCAN+rVV10": 0.97}, {"member": "1/3 F added for each outermost cation", "note": "The film is reconstructed at the face that the polarisation points away from, which can move a barrier by several tenths of an eV. It has doubts on carriers that may spill into the film in r²SCAN+rVV10. ", "r²SCAN+rVV10": 1.03}, {"member": "1/3 H added for each outermost cation", "r²SCAN+rVV10": 1.04}, {"member": "1/3 N removed and 1/3 O added for each outermost cation", "note": "It has doubts on a band edge that may pin a lower method.", "r²SCAN+rVV10": 1.01}, {"member": "1/3 O added for each outermost cation", "note": "The film is reconstructed at the face that the polarisation points away from, which can move a barrier by several tenths of an eV. It has doubts on spin. ", "r²SCAN+rVV10": 1.04}, {"member": "no change", "r²SCAN+rVV10": 1.06}]}, {"quantity": "the downward polarisation in the film's middle, as a share of the bulk's at the same strain, after relaxing from the downward state", "methods_and_checks": ["Each is a shorted, periodic stack at 0 K, relaxed in r²SCAN+rVV10 in VASP from one domain, with interfaces that the learned potential PET-MAD proposed. The other methods are single points on that structure. The electrodes are strained onto the film, by amounts and in cells that can differ between members. An alloy is one ordered arrangement. A stack with an electrode of pure Fe, Co or Ni has collinear spin, and any other has no spin, even if it's magnetic. The barriers' changes on switching also miss our mark. Eight are a mean of 0.7 eV (130%) from measured ones, which is worse than guessing no change. SrRuO₃'s screening length on BaTiO₃ is 2.1 and 3.4 times two measured ones. An electrode twice as thick moved two stacks' changes by 0.05 eV (14 and 10%). Faces of nearly the same energy can have very different barriers, and the search can miss a lower one. Between HfO₂, Hf₀.₅Zr₀.₅O₂ and ZrO₂ on one electrode, beyond the usual shift between those films, 30% of the barriers differed by over 0.25 eV (14% of their mean), and the worst by 2.5 eV, which can reverse the change on switching. So such a difference may come from the face that was found, and not from the film or electrode."], "members": [{"member": "1 N removed and 1 O added for each outermost cation", "note": "It has doubts on carriers that may spill into the film in r²SCAN+rVV10.", "r²SCAN+rVV10": 1.04}, {"member": "1/3 F added for each outermost cation", "note": "The film is reconstructed at the face that the polarisation points away from, which can move a barrier by several tenths of an eV. It has doubts on carriers that may spill into the film in r²SCAN+rVV10. ", "r²SCAN+rVV10": 1.06}, {"member": "1/3 H added for each outermost cation", "r²SCAN+rVV10": 1.06}, {"member": "1/3 N removed and 1/3 O added for each outermost cation", "note": "It has doubts on a band edge that may pin a lower method.", "r²SCAN+rVV10": 1.07}, {"member": "1/3 O added for each outermost cation", "note": "The film is reconstructed at the face that the polarisation points away from, which can move a barrier by several tenths of an eV. It has doubts on spin. ", "r²SCAN+rVV10": 1.1}]}, {"quantity": "the top electrode's electron barrier with the polarisation pointing away from it, less that with it pointing towards it, in eV", "methods_and_checks": ["Each is a shorted, periodic stack at 0 K, relaxed in r²SCAN+rVV10 in VASP from one domain, with interfaces that the learned potential PET-MAD proposed. The other methods are single points on that structure. The electrodes are strained onto the film, by amounts and in cells that can differ between members. An alloy is one ordered arrangement. A stack with an electrode of pure Fe, Co or Ni has collinear spin, and any other has no spin, even if it's magnetic. A barrier is the distance from the Fermi level to the film's band edge, extrapolated to its outermost cations along the straight line of the electrostatic potential at its middle's atoms, whose slope is the field. In a polar (001) fluorite that line is fitted with a tail from each face, which falls to 31% a plane, so its field is the one that the middle would have without the faces' distortions. A cubic electrode on a perovskite starts from one registry in both polarities, and otherwise each polarity has its own lowest interfaces. A change in their bonding can outweigh the imperfect screening, and reverse the sign. The barriers' changes on switching also miss our mark. Eight are a mean of 0.7 eV (130%) from measured ones, which is worse than guessing no change. SrRuO₃'s screening length on BaTiO₃ is 2.1 and 3.4 times two measured ones. An electrode twice as thick moved two stacks' changes by 0.05 eV (14 and 10%). Faces of nearly the same energy can have very different barriers, and the search can miss a lower one. Between HfO₂, Hf₀.₅Zr₀.₅O₂ and ZrO₂ on one electrode, beyond the usual shift between those films, 30% of the barriers differed by over 0.25 eV (14% of their mean), and the worst by 2.5 eV, which can reverse the change on switching. So such a difference may come from the face that was found, and not from the film or electrode."], "members": [{"member": "1 N removed and 1 O added for each outermost cation", "note": "It has doubts on carriers that may spill into the film in r²SCAN+rVV10.", "r²SCAN+rVV10": 1.03, "PBEsol": 0.9, "TASK": 1.17}, {"member": "1/3 F added for each outermost cation", "note": "The film is reconstructed at the face that the polarisation points away from, which can move a barrier by several tenths of an eV. It has doubts on carriers that may spill into the film in r²SCAN+rVV10. "}, {"member": "1/3 H added for each outermost cation", "r²SCAN+rVV10": -0.7, "PBEsol": -0.65, "LDA": -0.64, "RPBE": -0.67, "TASK": -0.75}, {"member": "1/3 N removed and 1/3 O added for each outermost cation", "note": "It has doubts on a band edge that may pin a lower method."}, {"member": "1/3 O added for each outermost cation", "note": "The film is reconstructed at the face that the polarisation points away from, which can move a barrier by several tenths of an eV. It has doubts on spin. ", "r²SCAN+rVV10": -1.8, "PBEsol": -1.59, "LDA": -1.57, "RPBE": -1.65, "TASK": -2.01}, {"member": "no change", "r²SCAN+rVV10": -1.04, "PBEsol": -0.95, "TASK": -1.12}]}, {"quantity": "the top electrode's effective screening length, in Å", "methods_and_checks": ["Each is a shorted, periodic stack at 0 K, relaxed in r²SCAN+rVV10 in VASP from one domain, with interfaces that the learned potential PET-MAD proposed. The other methods are single points on that structure. The electrodes are strained onto the film, by amounts and in cells that can differ between members. An alloy is one ordered arrangement. A stack with an electrode of pure Fe, Co or Ni has collinear spin, and any other has no spin, even if it's magnetic. A barrier is the distance from the Fermi level to the film's band edge, extrapolated to its outermost cations along the straight line of the electrostatic potential at its middle's atoms, whose slope is the field. In a polar (001) fluorite that line is fitted with a tail from each face, which falls to 31% a plane, so its field is the one that the middle would have without the faces' distortions. The effective screening length is ε₀ times the barrier's change on switching, over the displacement field's. A cubic electrode on a perovskite starts from one registry in both polarities, and otherwise each polarity has its own lowest interfaces. A change in their bonding can outweigh the imperfect screening, and reverse the sign. The barriers' changes on switching also miss our mark. Eight are a mean of 0.7 eV (130%) from measured ones, which is worse than guessing no change. SrRuO₃'s screening length on BaTiO₃ is 2.1 and 3.4 times two measured ones. An electrode twice as thick moved two stacks' changes by 0.05 eV (14 and 10%). Faces of nearly the same energy can have very different barriers, and the search can miss a lower one. Between HfO₂, Hf₀.₅Zr₀.₅O₂ and ZrO₂ on one electrode, beyond the usual shift between those films, 30% of the barriers differed by over 0.25 eV (14% of their mean), and the worst by 2.5 eV, which can reverse the change on switching. So such a difference may come from the face that was found, and not from the film or electrode."], "members": [{"member": "1 N removed and 1 O added for each outermost cation", "note": "It has doubts on carriers that may spill into the film in r²SCAN+rVV10.", "r²SCAN+rVV10": 0.043}, {"member": "1/3 F added for each outermost cation", "note": "The film is reconstructed at the face that the polarisation points away from, which can move a barrier by several tenths of an eV. It has doubts on carriers that may spill into the film in r²SCAN+rVV10. "}, {"member": "1/3 H added for each outermost cation", "r²SCAN+rVV10": -0.027}, {"member": "1/3 N removed and 1/3 O added for each outermost cation", "note": "It has doubts on a band edge that may pin a lower method.", "r²SCAN+rVV10": -0.015}, {"member": "1/3 O added for each outermost cation", "note": "The film is reconstructed at the face that the polarisation points away from, which can move a barrier by several tenths of an eV. It has doubts on spin. ", "r²SCAN+rVV10": -0.067}, {"member": "no change", "r²SCAN+rVV10": -0.04}]}, {"quantity": "the built-in voltage, as the top's electron barrier less the bottom's at no displacement field, in V", "methods_and_checks": ["Each is a shorted, periodic stack at 0 K, relaxed in r²SCAN+rVV10 in VASP from one domain, with interfaces that the learned potential PET-MAD proposed. The other methods are single points on that structure. The electrodes are strained onto the film, by amounts and in cells that can differ between members. An alloy is one ordered arrangement. A stack with an electrode of pure Fe, Co or Ni has collinear spin, and any other has no spin, even if it's magnetic. A barrier is the distance from the Fermi level to the film's band edge, extrapolated to its outermost cations along the straight line of the electrostatic potential at its middle's atoms, whose slope is the field. In a polar (001) fluorite that line is fitted with a tail from each face, which falls to 31% a plane, so its field is the one that the middle would have without the faces' distortions. The four built-in voltages that we checked against measurements were a mean of 1.3 V (about 190%) off, and two had the wrong sign. Faces of nearly the same energy can have very different barriers, and the search can miss a lower one. Between HfO₂, Hf₀.₅Zr₀.₅O₂ and ZrO₂ on one electrode, beyond the usual shift between those films, 30% of the barriers differed by over 0.25 eV (14% of their mean), and the worst by 2.5 eV, which can reverse the change on switching. So such a difference may come from the face that was found, and not from the film or electrode."], "members": [{"member": "1 N removed and 1 O added for each outermost cation", "note": "It has doubts on carriers that may spill into the film in r²SCAN+rVV10."}, {"member": "1/3 F added for each outermost cation", "note": "The film is reconstructed at the face that the polarisation points away from, which can move a barrier by several tenths of an eV. It has doubts on carriers that may spill into the film in r²SCAN+rVV10. "}, {"member": "1/3 H added for each outermost cation", "r²SCAN+rVV10": -0.13, "PBEsol": -0.11, "LDA": -0.1, "RPBE": -0.11, "TASK": -0.14}, {"member": "1/3 N removed and 1/3 O added for each outermost cation", "note": "It has doubts on a band edge that may pin a lower method.", "r²SCAN+rVV10": -0.59, "PBEsol": -0.53, "LDA": -0.52, "RPBE": -0.54, "TASK": -0.64}, {"member": "1/3 O added for each outermost cation", "note": "The film is reconstructed at the face that the polarisation points away from, which can move a barrier by several tenths of an eV. It has doubts on spin. ", "r²SCAN+rVV10": -0.49, "PBEsol": -0.47, "LDA": -0.48, "RPBE": -0.48, "TASK": -0.54}]}, {"quantity": "the energy polarised upwards less downwards, in J/m²", "methods_and_checks": ["Each is a shorted, periodic stack at 0 K, relaxed in r²SCAN+rVV10 in VASP from one domain, with interfaces that the learned potential PET-MAD proposed. The other methods are single points on that structure. The electrodes are strained onto the film, by amounts and in cells that can differ between members. An alloy is one ordered arrangement. A stack with an electrode of pure Fe, Co or Ni has collinear spin, and any other has no spin, even if it's magnetic. These energies have no measured values to be checked against. Faces of nearly the same energy can have very different barriers, and the search can miss a lower one. Between HfO₂, Hf₀.₅Zr₀.₅O₂ and ZrO₂ on one electrode, beyond the usual shift between those films, 30% of the barriers differed by over 0.25 eV (14% of their mean), and the worst by 2.5 eV, which can reverse the change on switching. So such a difference may come from the face that was found, and not from the film or electrode."], "members": [{"member": "1 N removed and 1 O added for each outermost cation", "note": "It has doubts on carriers that may spill into the film in r²SCAN+rVV10.", "PBEsol": -1.1, "LDA": -1.13, "RPBE": -1.04}, {"member": "1/3 F added for each outermost cation", "note": "The film is reconstructed at the face that the polarisation points away from, which can move a barrier by several tenths of an eV. It has doubts on carriers that may spill into the film in r²SCAN+rVV10. ", "r²SCAN+rVV10": -0.48, "PBEsol": -0.46, "LDA": -0.46, "RPBE": -0.64}, {"member": "1/3 H added for each outermost cation", "PBEsol": -0.44, "LDA": -0.46}, {"member": "1/3 N removed and 1/3 O added for each outermost cation", "note": "It has doubts on a band edge that may pin a lower method.", "r²SCAN+rVV10": -0.62, "PBEsol": -0.64, "LDA": -0.66, "RPBE": -0.6}, {"member": "1/3 O added for each outermost cation", "note": "The film is reconstructed at the face that the polarisation points away from, which can move a barrier by several tenths of an eV. It has doubts on spin. ", "r²SCAN+rVV10": -0.52, "PBEsol": -0.42, "RPBE": -0.65}]}, {"quantity": "the energy of the change, with the film polarised upwards, in eV for each atom or OH added, removed or replaced, against the gases' molecules", "methods_and_checks": ["Each is a shorted, periodic stack at 0 K, relaxed in r²SCAN+rVV10 in VASP from one domain, with interfaces that the learned potential PET-MAD proposed. The other methods are single points on that structure. The electrodes are strained onto the film, by amounts and in cells that can differ between members. An alloy is one ordered arrangement. A stack with an electrode of pure Fe, Co or Ni has collinear spin, and any other has no spin, even if it's magnetic. These energies have no measured values to be checked against. Faces of nearly the same energy can have very different barriers, and the search can miss a lower one. Between HfO₂, Hf₀.₅Zr₀.₅O₂ and ZrO₂ on one electrode, beyond the usual shift between those films, 30% of the barriers differed by over 0.25 eV (14% of their mean), and the worst by 2.5 eV, which can reverse the change on switching. So such a difference may come from the face that was found, and not from the film or electrode."], "members": [{"member": "1 N removed and 1 O added for each outermost cation", "note": "It has doubts on carriers that may spill into the film in r²SCAN+rVV10.", "r²SCAN+rVV10": -2.46, "PBEsol": -2.43, "LDA": -2.53, "RPBE": -2.45}, {"member": "1/3 F added for each outermost cation", "note": "The film is reconstructed at the face that the polarisation points away from, which can move a barrier by several tenths of an eV. It has doubts on carriers that may spill into the film in r²SCAN+rVV10. ", "r²SCAN+rVV10": -4.58, "PBEsol": -4.11, "LDA": -4.59, "RPBE": -3.68}, {"member": "1/3 H added for each outermost cation", "r²SCAN+rVV10": -1.03, "PBEsol": -1.08, "LDA": -1.26, "RPBE": -0.75}, {"member": "1/3 N removed and 1/3 O added for each outermost cation", "note": "It has doubts on a band edge that may pin a lower method.", "r²SCAN+rVV10": -3.08, "PBEsol": -3.04, "LDA": -3.13, "RPBE": -3.06}, {"member": "1/3 O added for each outermost cation", "note": "The film is reconstructed at the face that the polarisation points away from, which can move a barrier by several tenths of an eV. It has doubts on spin. ", "r²SCAN+rVV10": -5.32, "PBEsol": -4.86, "LDA": -5.39, "RPBE": -4.37}], "agreement": {"margin": 0.05, "all methods": {"on_each_member's_sign": {"agree": 5, "disagree": 0}, "on_each_pair's_order": {"agree": 10, "disagree": 0}}, "PBEsol against r²SCAN+rVV10": {"on_each_member's_sign": {"agree": 5, "disagree": 0}, "on_each_pair's_order": {"agree": 10, "disagree": 0}, "mean_difference": 0.19, "mean_absolute_difference_as_percent_of_the_mean_size": 6.4, "mean_absolute_difference_in_changes_between_members_as_percent_of_their_mean_size": 13.7}, "LDA against r²SCAN+rVV10": {"on_each_member's_sign": {"agree": 5, "disagree": 0}, "on_each_pair's_order": {"agree": 10, "disagree": 0}, "mean_difference": -0.086, "mean_absolute_difference_as_percent_of_the_mean_size": 2.6, "mean_absolute_difference_in_changes_between_members_as_percent_of_their_mean_size": 4.3}, "RPBE against r²SCAN+rVV10": {"on_each_member's_sign": {"agree": 5, "disagree": 0}, "on_each_pair's_order": {"agree": 10, "disagree": 0}, "mean_difference": 0.432, "mean_absolute_difference_as_percent_of_the_mean_size": 13.1, "mean_absolute_difference_in_changes_between_members_as_percent_of_their_mean_size": 25.8}}}, {"quantity": "the energy of the change, with the film polarised downwards, in eV for each atom or OH added, removed or replaced, against the gases' molecules", "methods_and_checks": ["Each is a shorted, periodic stack at 0 K, relaxed in r²SCAN+rVV10 in VASP from one domain, with interfaces that the learned potential PET-MAD proposed. The other methods are single points on that structure. The electrodes are strained onto the film, by amounts and in cells that can differ between members. An alloy is one ordered arrangement. A stack with an electrode of pure Fe, Co or Ni has collinear spin, and any other has no spin, even if it's magnetic. These energies have no measured values to be checked against. Faces of nearly the same energy can have very different barriers, and the search can miss a lower one. Between HfO₂, Hf₀.₅Zr₀.₅O₂ and ZrO₂ on one electrode, beyond the usual shift between those films, 30% of the barriers differed by over 0.25 eV (14% of their mean), and the worst by 2.5 eV, which can reverse the change on switching. So such a difference may come from the face that was found, and not from the film or electrode."], "members": [{"member": "1 N removed and 1 O added for each outermost cation", "note": "It has doubts on carriers that may spill into the film in r²SCAN+rVV10.", "r²SCAN+rVV10": -1.89, "PBEsol": -1.8, "LDA": -1.88, "RPBE": -1.85}, {"member": "1/3 F added for each outermost cation", "note": "The film is reconstructed at the face that the polarisation points away from, which can move a barrier by several tenths of an eV. It has doubts on carriers that may spill into the film in r²SCAN+rVV10. ", "r²SCAN+rVV10": -3.75, "PBEsol": -3.31, "LDA": -3.8, "RPBE": -2.58}, {"member": "1/3 H added for each outermost cation", "PBEsol": -0.32, "LDA": -0.46, "RPBE": -0.06}, {"member": "1/3 N removed and 1/3 O added for each outermost cation", "note": "It has doubts on a band edge that may pin a lower method.", "r²SCAN+rVV10": -2.01, "PBEsol": -1.93, "LDA": -2.0, "RPBE": -2.03}, {"member": "1/3 O added for each outermost cation", "note": "The film is reconstructed at the face that the polarisation points away from, which can move a barrier by several tenths of an eV. It has doubts on spin. ", "r²SCAN+rVV10": -4.42, "PBEsol": -4.14, "LDA": -4.72, "RPBE": -3.25}]}]}